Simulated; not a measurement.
{"property": "binding of a point defect to a dislocation", "host": "GaP", "host_structure": "zinc-blende", "dislocation": "Lomer edge dislocation", "burgers_vector": "1/2⟨110⟩, 3.86 Å long", "line": "⟨110⟩", "glide_plane": "{001}", "core": "Ga core", "form": "5/7 ring (rings as seen along the line)", "defect": "Al in place of Ga", "series": ["Substitutes for Ga, and its vacancy, at the Lomer edge dislocation (Ga core) in GaP, by defect", "Al in place of Ga at the dislocations of GaP, by dislocation"], "definition": "The defect's energy in the perfect crystal less that at its best place found at the core, each over the same cell without it, so that a positive value means attraction. The defect is defined by the atoms added and removed, and may take any shape. The main value has the Fermi level at the middle of each method's own gap, and on each side the charge that HSE06 makes stable there, among those found. The cores' own bands keep their filling.", "cell": "A periodic cell of 560 atoms, 15.4 Å long along the line, has two straight dislocations of opposite sign. Each lies 19 Å from the nearest other, and the cell was strained to cancel its mean stress, except along the line. The two cores are chemically unlike, and can carry opposite charges, which shifts each one's electrostatic potential. One dislocation takes the defect.", "method": "Plane-wave PAW DFT in our DFT code, at 0 K, with no vibrations or spin–orbit coupling. Every run has a cutoff of 330 eV (the middle of its fade, and below the program's default for many elements) and Gaussian smearing of 0.01 eV. r²SCAN relaxed the structures, at its own lattice. The values in HSE06 and a dielectric-dependent r²SCAN hybrid (10.7% exact exchange, which is 1/ε∞ in r²SCAN) are single points on those. Each supercell's energy follows our DFT code's search for lower electronic states, magnetic ones included. The reference is a perfect supercell of 576 atoms with the same length along the line. Forces are under 0.02 eV/Å, at the k-point (¼, ¼, ¼). Charged cells have Kumagai and Oba's correction, with r²SCAN's static permittivity (a mean of 11.4), and the two cells are aligned by the potential at the atoms farthest from the cores. A charge counts only where our own test finds its carriers bound to the defect, and not spread through the cell or along a core. A carrier that only a hybrid's own relaxation would trap is missed.", "search": "At the core the learned potential PET-MAD made 54 relaxations, from unlike sites and from random leaps. At each charge of the main search another learned potential relaxed 32 starts. DFT relaxed 26 structures: the lowest of those and some sites picked for their strain or bonding, and at other charges its own lowest and some with a bond opened. The perfect crystal was searched likewise, with 3 in DFT.", "known_errors": "This kind of calculation missed its small check against measurements. In Si, r²SCAN binds neutral O 44% and neutral B 90% more strongly than measured, and neutral Au 53% more weakly, though measurements average over sites. A weaker check of sites, mostly against images of nitride alloys, passed with 9 of 10: in eight cases in GaN, AlN and diamond (four from one experiment) r²SCAN puts the solute on the observed side of the core, as its size alone would, and in GaN it picks the dislocation that gathers more Al, but not the one that gathers more Mg. Binding energies in other hosts, and the charge levels, are unchecked. In 15 repeats, a cell with 1.8 times the atoms changed r²SCAN's binding by 0.025 eV (3%) on average, and by up to 0.08 eV (20%) for a charged dopant in GaAs. In 5, a longer line changed it by 0.016 eV (1%) on average. In 29 random cases, two searches from different seeds, one twice as wide and neither with exchanges of atoms, gave main values within 0.05 eV in 25. For a vacancy and an interstitial in SiC they differed by 0.6 and 0.7 eV (19 and 66%). In 6 cases the energy at some charge differed by over 0.1 eV, so the other charges and the levels are less sure. On 67 bindings in 14 semiconductors, r²SCAN in VASP differed by 0.024 eV (2%) on average, and at most by 0.18 eV (43%), for Cu in InP. That leaves out five in which VASP ended in another spin state, and those in which it gave no value. In 58 tests of r²SCAN, PBEsol and RPBE on small cells, these settings gave forces within 0.5% of those at 600 eV with the default cores.", "doubts": ["Some of these results are doubtful; see the notes after them."], "charge": {"at_the_core": 0, "in_the_perfect_crystal": 0}, "binding_energy_eV": {"r²SCAN": 0.04, "HSE06": 0.04, "dielectric-dependent r²SCAN hybrid": 0.04}, "by_charge": {"+2": {"r²SCAN at the core": "4 P at 2.32–2.47 Å, 0.0 μB, but not stable while the clean core is neutral, so the core itself may hold these carriers", "r²SCAN in the perfect crystal": "leaves holes in a band"}, "+1": {"r²SCAN at the core": "4 P at 2.32–2.47 Å, 1.0 μB, but not stable while the clean core is neutral, so the core itself may hold these carriers", "r²SCAN in the perfect crystal": "not calculated"}, "0": {"r²SCAN at the core": "4 P at 2.32–2.47 Å, 0.0 μB", "r²SCAN in the perfect crystal": "4 P at 2.36 Å, 0.0 μB", "binding_eV": {"r²SCAN": 0.04, "HSE06": 0.04}}, "−2": {"r²SCAN at the core": "leaves electrons in a band", "r²SCAN in the perfect crystal": "leaves electrons in a band"}}, "charge_levels": {"about": "Transitions between the charges that count, in eV above the perfect crystal's valence edge, so with no shallow, hydrogen-like ones. HSE06 has only the charges that r²SCAN makes stable, or nearly so, in or near its gap, at the core or in the crystal. The core's are given only within the window in which the clean core stays neutral, as judged by the clean array's bands and by opening a bond to trap two carriers.", "r²SCAN": {"crystal's_gap": 1.85, "in_the_perfect_crystal": "none found", "window": [0.34, 1.14], "at_the_core": "none found", "binding_eV_with_the_Fermi_level_at_the_window's_ends": [0.04, 0.04]}, "HSE06": {"crystal's_gap": 2.23, "in_the_perfect_crystal": "none found", "window": [0.5, 1.59], "at_the_core": "none found", "binding_eV_with_the_Fermi_level_at_the_window's_ends": [0.07, 0.04]}}, "by_place": {"about": "r²SCAN's binding at each unlike place that it relaxed, with the charge 0 there and in the perfect crystal. ", "columns": ["x from the core's middle (Å)", "y", "the clean site's volume (% over the crystal's)", "nearest atoms", "binding (eV)"], "rows": [[-4.9, -1.4, 1.1, "4 P at 2.32–2.47 Å", 0.04], [2.3, 1.3, 10.5, "4 P at 2.38–2.59 Å", 0.03], [0.0, 3.9, 11.0, "4 P at 2.42–2.48 Å", 0.03], [8.7, -1.3, 1.3, "4 P at 2.32–2.47 Å", 0.03], [-9.7, 7.0, 0.0, "4 P at 2.33–2.38 Å", 0.0, "between the dislocations"], [0.0, -4.4, -10.6, "4 P at 2.28–2.32 Å", -0.06], [1.3, -1.8, 3.7, "3 P + 1 Ga at 2.32–2.46 Å", -0.28]]}, "structures_in_r²SCAN": {"about": "Of the main states. Atoms are given in Å from the guest, with z along the line, and at the core y normal to {001}. The crystal's nearest neighbours are 2.36 Å apart. A Löwdin charge depends on its basis, and suits only a comparison of the two places.", "clean_core": {"period_ang": 3.86, "in_7.71_ang_of_line": {"rings_of_3_4_5_or_7_atoms": {"5": 4, "7": 4}, "atoms_without_their_four_usual_neighbours": {"Ga bonded to 1 Ga and 3 P": 4}}, "shortest_and_longest_bonds_ang": {"Ga–P": [2.27, 2.62], "Ga–Ga": [2.42, 2.42]}, "least_and_greatest_bond_angle_deg": [99, 133]}, "at_the_core": {"ang_from_the_core's_middle": 5.1, "side": "the extra half-plane's (compressed)", "clean_site's_Voronoi_volume_percent_over_the_crystal's": 1.1, "clean_site's_neighbours": {"P": 4}, "nearest_atoms": "4 P at 2.32–2.47 Å", "ang_off_its_site": 0.02, "host_atoms_that_moved_over_0.3_bonds": 0, "Lowdin_charge_e": 0.43, "moment_added_to_the_cell_muB": 0.0, "atoms": ["Al 0.00 0.00 0.00", "P -1.82 1.45 0.00", "P -0.43 -1.34 1.92", "P -0.43 -1.34 -1.93", "P 2.09 1.32 0.00", "Ga 3.65 -0.39 0.00", "Ga -1.45 2.80 1.93", "Ga -1.45 2.80 -1.93", "Ga 1.23 -2.92 1.93", "Ga 1.23 -2.92 -1.93", "Ga -0.02 0.00 3.86", "Ga -0.02 0.00 -3.86", "Ga -3.87 0.08 0.00", "P 3.10 -1.63 1.93", "P 3.10 -1.63 -1.93", "Ga -2.39 -2.70 -1.93", "Ga -2.39 -2.70 1.93", "Ga 2.52 2.63 1.93", "Ga 2.52 2.63 -1.93"]}, "in_the_perfect_crystal": {"nearest_atoms": "4 P at 2.36 Å", "ang_off_its_site": 0.0, "host_atoms_that_moved_over_0.3_bonds": 0, "Lowdin_charge_e": 0.41, "moment_added_to_the_cell_muB": 0.0, "relaxation_volume_from_the_cell's_pressure_ang3": 0.7, "atoms": ["Al 0.00 0.00 0.00", "P 1.11 -0.79 -1.93", "P 0.00 2.36 0.00", "P -2.23 -0.79 0.00", "P 1.11 -0.79 1.93", "Ga 0.00 0.00 -3.86", "Ga 3.34 0.00 -1.93", "Ga 3.34 0.00 1.93", "Ga 0.00 0.00 3.86", "Ga 1.11 -3.15 -1.93", "Ga 1.11 -3.15 1.93", "Ga 2.23 3.15 0.00", "Ga -3.34 0.00 -1.93", "Ga -2.23 -3.15 0.00", "Ga -3.34 0.00 1.93", "Ga -1.11 3.15 -1.93", "Ga -1.11 3.15 1.93"]}}, "notes_on_the_results": {"doubts": ["So whatever happens over about 5 Å from a core may owe more to the cell than to a lone dislocation."]}, "run_times": ["r²SCAN relaxation of the host alone in the dipole's cell, with a search for lower electronic states, in our DFT code (560 atoms): 37 s on one H200.", "a search of a defect's sites and shapes, with the learned potential PET-MAD, 2 runs (560 to 576 atoms): 191 to 249 s each on 16 vCPUs (AMD EPYC, Intel Xeon).", "r²SCAN relaxation of the defect in the dipole's cell, with a search for lower electronic states, in our DFT code, 26 runs (560 atoms): 39 to 92 s each on one H100.", "relaxations with a learned potential, and not DFT, 7 runs (560 to 576 atoms): 3 to 11 s each on one shared H100.", "r²SCAN relaxation of the host after the guest has left, in the dipole's cell, with a search for lower electronic states, in our DFT code (560 atoms): 59 s on one H100.", "HSE06 single point of the defect in the dipole's cell, with a search for lower electronic states, in our DFT code, 4 runs (560 atoms): 81 to 91 s each on one H100.", "HSE06 single point of the host alone in the dipole's cell, with a search for lower electronic states, in our DFT code (560 atoms): 84 s on one H200.", "r²SCAN relaxation of carriers that the clean core traps, in the dipole's cell, with a search for lower electronic states, in our DFT code (560 atoms): 41 s on one H200.", "HSE06 single point of carriers that the clean core traps, in the dipole's cell, with a search for lower electronic states, in our DFT code (560 atoms): 81 s on one H100.", "r²SCAN relaxation of carriers that the clean core traps, in the dipole's cell, with a search for lower electronic states, in our DFT code (560 atoms): 63 s on one H100.", "dielectric-dependent r²SCAN hybrid single point of the defect in the dipole's cell, with a search for lower electronic states, in our DFT code (560 atoms): 111 s on one H100.", "dielectric-dependent r²SCAN hybrid single point of the host alone in the dipole's cell, with a search for lower electronic states, in our DFT code (560 atoms): 104 s on one H200.", "r²SCAN relaxation of the host alone in the perfect supercell, with a search for lower electronic states, in our DFT code (576 atoms): 35 s on one H200.", "r²SCAN relaxation of the defect in the perfect supercell, with a search for lower electronic states, in our DFT code, 3 runs (576 atoms): 40 to 53 s each on one H100.", "HSE06 single point of the defect in the perfect supercell, with a search for lower electronic states, in our DFT code (576 atoms): 91 s on one H100.", "HSE06 single point of the host alone in the perfect supercell, with a search for lower electronic states, in our DFT code (576 atoms): 79 s on one H200.", "dielectric-dependent r²SCAN hybrid single point of the defect in the perfect supercell, with a search for lower electronic states, in our DFT code (576 atoms): 123 s on one H100.", "dielectric-dependent r²SCAN hybrid single point of the host alone in the perfect supercell, with a search for lower electronic states, in our DFT code (576 atoms): 112 s on one H200."]}